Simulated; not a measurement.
{"formula": "MnPt3O6", "space_group": "Cmmm", "property": "surface energy and band edges", "of": {"face": "(0 2 1)", "termination": "2 O, with O at 0.16 Å beneath it as cut"}, "method": {"name": "r²SCAN on a slab, with HSE06 for the band edges that are marked so", "program": "dft"}, "notes": ["The cut breaks 9.4 Pt–O (2.03 Å) and 4.7 Mn–O (2.20 Å) bonds per nm², for the two new faces together.", "The slab is bare and stoichiometric. A learned potential (PET-OMat) chose its cut and starting positions, from which r²SCAN relaxed it, with its middle held.", "The values leave out spin–orbit coupling.", "The remaining notes are on the crystal's structure and ground state.", "r²SCAN can choose the wrong magnetic order, or give one to a crystal that really has none."], "caution": "Some of these results are doubtful; see the notes after them.", "structure": {"cell": {"a": 7.147, "b": 10.03, "c": 3.181}, "sites": [["Mn", "2a", 0, 0, 0], ["Pt", "2b", 0.5, 0, 0], ["Pt", "4f", 0.25, 0.25, 0.5], ["O", "4j", 0, 0.152, 0.5], ["O", "8p", 0.2109, 0.3723, 0]], "relaxed_in": "r²SCAN", "starting_structure": "a calculated one from the Materials Project", "slab": {"atoms": 60, "thickness_A": 16.1, "surface_cell": {"a": 6.93, "b": 6.93, "gamma": 117.9}}}, "values": {"surface_energy_J_per_m2": null, "ionisation_energy_eV": null, "electron_affinity_eV": null}, "ground_state": {"method": "r²SCAN", "program": "dft", "energy_above_hull_meV_per_atom": 63, "magnetic_order": "antiferromagnetic"}, "notes_on_the_results": {"notes": ["The slab, or the cell that it's set against, may not have kept the crystal's state of spins and orbitals, since the slab has under a quarter of that cell's gap. So its figures are unreliable, and none is given as a value.", "In r²SCAN+U (U = 1.7 eV on Mn) the crystal has a gap of 0.49 eV. Here it's relaxed and cut without the U, which our slabs keep only for closed shells, or for magnets with a clear gap. The slab's d or f electrons may still have settled in other orbitals than the crystal's, which isn't checked directly.", "The remaining notes are on the crystal's structure and ground state.", "Without a U, the gap in r²SCAN of a compound with moments on an open d shell can be several times too narrow."], "on_the_method": {"known_error": "None applies, since it gives no value."}}, "run_times": {"this_property": ["The learned potential PET-OMat, first guess at the structure, which DFT may not use (20 atoms): 8 s on 4 vCPUs (AMD EPYC).", "The learned potential PET-OMat, screening and relaxations of candidate slabs, 5 runs: from 48 s (at most 96 atoms, 1 face) to 3.5 min (at most 96 atoms, 9 faces) on 16 vCPUs (AMD EPYC), summing to 11 min.", "r²SCAN relaxation in a fixed cell, 11 runs (spin-polarised, cell with vacuum): from 78 s (40 atoms, 36 k-points, 7 steps) to 12 min (100 atoms, 24 k-points, 6 steps) on 16 vCPUs, summing to 57 min.", "r²SCAN single point, 20 runs (spin-polarised): from 18 s (20 atoms, 150 k-points) to 12 min (100 atoms, 54 k-points, cell with vacuum) on 16 vCPUs, summing to 71 min.", "HSE06 single point with band energies (20 atoms, 36 k-points, bands at 4 k-points, spin-polarised): 93 s on 16 vCPUs (Intel Xeon).", "r²SCAN single point with band energies, 2 runs (20 atoms, bands at 1 k-point, spin-polarised): 18 s (36 k-points) and 26 s (75 k-points) on 4 vCPUs (Intel Xeon).", "r²SCAN single point with band energies, 2 runs (100 atoms, bands at 14 k-points, spin-polarised, cell with vacuum): 4.9 min (15 k-points) and 5.5 min (54 k-points) on 16 vCPUs.", "HSE06 single point, 4 runs (spin-polarised, cell with vacuum): from 6.0 min (40 atoms, 9 k-points) to 28 min (60 atoms, 8 k-points) on 16 vCPUs, summing to 51 min.", "Together these used 54 vCPU-hours.", "These runs were for 5 cuts of its faces together."]}}